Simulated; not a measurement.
{"formula": "Sc2VCo3", "space_group": "P6_3/mmc", "property": "magnetic moments under pressure", "method": {"name": "r²SCAN, from cells of slightly less and more volume with the shape and atoms relaxed, at 0 K", "program": "dft", "known_error": "In our tests of r²SCAN on three strongly magnetic metals, the net moment's fall with pressure was within 12% of the measured one in two of them, but three times too small in YFe₂, and in 29 crystals whose d ln m/d ln V was 1 or more, another meta-GGA found no magnetic order in half, and typically differed by a factor of two in the rest."}, "notes": ["The remaining notes are on the crystal's structure and ground state.", "r²SCAN puts the magnetic metals Cr, Fe and Co too low in energy beside many of their compounds, so one that has been made can seem unstable, most of all where that element is among its competing phases."], "caution": "The crystal's structure or ground state is in some doubt; see the notes after the results.", "structure": {"cell": {"a": 5.041, "c": 7.51}, "sites": [["Sc", "4f", "1/3", "2/3", 0.0608], ["V", "2a", 0, 0, 0], ["Co", "6h", 0.8285, 0.657, 0.25]], "relaxed_in": "r²SCAN", "starting_structure": "a calculated one from the Alexandria database"}, "values": {"log_moment_slope_with_log_volume": 27.1, "hydrostatic_bulk_modulus_GPa": 139}, "ground_state": {"method": "r²SCAN", "program": "dft", "energy_above_hull_meV_per_atom": 57, "magnetic_order": "antiferromagnetic", "kind_of_order_is_decided_in_this_method": false}, "notes_on_the_results": {"notes": ["With 0.5% less and more volume (steps of 0.005 in ln V), and the shape and atoms relaxed, in the same magnetic order, the pressure changes by +0.712 and −0.679 GPa, which is a bulk modulus of 139 GPa. Each 1% of volume changes a by 0.30% and c by 0.40%.", "The integral of the spin density's size, which is 0.27 μB per atom, changes by −13.43% when squeezed and by +13.68% when stretched, so d ln m/d ln V is 27.10.", "The usual steps of 2%, with a looser tolerance on the forces, were set aside, since a cell's spin density had fallen by over half, or doubled. That may be the crystal's own response, in which case these results hold only for small changes of volume, or it may be numerical, as where a run ends in a higher electronic state.", "The three cells that give the values were all relaxed in the DFT code. The run times, inputs and messages also cover those of the larger steps.", "The remaining notes are on the crystal's structure and ground state.", "The magnetic order is undecided, since the lowest states are too close to rank with confidence. DFT often gives a metal weak moments that the real one lacks, so this one's may not be real."]}, "run_times": {"this_property": ["r²SCAN relaxation in a fixed cell, 6 runs (12 atoms, 700 k-points, spin-polarised): from 29 s (1 step) to 77 s (3 steps) on 16 vCPUs, summing to 5.2 min.", "r²SCAN relaxation in a fixed cell, 5 runs (12 atoms, 700 k-points, spin-polarised): from 3.0 min to 6.6 min (both of those: 2 steps) on 4 vCPUs (Intel Xeon), summing to 26 min.", "Together these used 3.1 vCPU-hours."]}}